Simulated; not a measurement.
{"formula": "Co4PtGa5", "space_group": "P4/mmm", "property": "relaxed structure and formation energy", "method": {"name": "r²SCAN", "program": "dft", "known_error": "On magnetic metals in our tests, it missed measured formation enthalpies by 0.08 eV per atom and volumes by 2% on average. Its competing phases and elements may have used any of our builds. Put on one zero, their energies agreed within 0.13 meV per atom in nine of ten, but about one magnetic run in fifty ended in another state."}, "notes": ["A learned potential took the relaxation's first steps, and DFT finished it. No distortion of lower symmetry was looked for, except any that an order of spins or orbitals brings, so the crystal may be unstable against one.", "The values with spin–orbit coupling rest on a further run, with no atom moved and the spins started along c. All the others leave it out.", "The hull is built from a list of measured and predicted phases of these elements, in the same method. Most of those were relaxed by a learned potential and then loosely by DFT, which in a few left the potential's cell as it was.", "In our tests the cohesive energies of 22 transition metals missed by 0.4 eV per atom on average, and a compound carries its elements' errors in proportion.", "The states at the Fermi level are averaged over about 0.1 eV.", "A label such as Co1 counts that element's sites, in the structure's order.", "The formation energy is relative to ferromagnetic fcc Co (lower in r²SCAN than its usual form), fcc Pt and α-Ga.", "Our list of phases has no other structure of this formula, so none was compared.", "r²SCAN puts the magnetic metals Cr, Fe and Co too low in energy beside many of their compounds, so one that has been made can seem unstable, most of all where that element is among its competing phases. In our tests, the formation energies of CoSb, Co₂P, Zr₂Co, HfCo₂, FeGe, FeSi and Cr₃Si lay about 0.1 to 0.2 eV per atom above measured ones, but those of Pt's alloys with Cr or Fe (CrPt₃, FePt, FePt₃ and Fe₃Pt) lay about as far below.", "r²SCAN can give a metal moments that are too large, or that the real one lacks, and can choose the wrong order."], "values": {"formation_energy_eV_per_atom": -0.244, "energy_above_hull_meV_per_atom": 58, "cohesive_energy_eV_per_atom": 4.12, "band_gap_eV": 0.0, "states_at_fermi_level_per_eV_per_atom": 0.33, "unenhanced_sommerfeld_coefficient_mJ_per_K2_per_mol_of_atoms": 0.78, "density_g_per_cm3": 10.52, "volume_Å3_per_atom": 12.3, "magnetic_order": "antiferromagnetic", "kind_of_order_is_decided_in_this_method": true, "net_moment_μB_per_formula_unit": 0.0, "formation_energy_with_spin_orbit_eV_per_atom": -0.238, "band_gap_with_spin_orbit_eV": 0.0, "states_at_fermi_level_with_spin_orbit_per_eV_per_atom": 0.33, "dimensions_of_bonding": 3, "is_polar": false, "nearest_neighbours_Å": {"Co–Ga": 2.46, "Pt–Ga": 2.67}, "neighbours": {"Co1": "8 Ga (4 at 2.46 and 4 at 2.50 Å), 5 Co (1 at 2.80 and 4 at 2.92 Å) and 1 Pt at 3.04 Å", "Co2": "8 Ga (4 at 2.48 and 4 at 2.49 Å) and 6 Co (1 at 2.78, 1 at 2.80 and 4 at 2.92 Å)", "Pt": "8 Ga at 2.67 Å, 4 Pt at 2.92 Å and 2 Co at 3.04 Å", "Ga1": "8 Co at 2.49 Å and 6 Ga (2 at 2.77 and 4 at 2.92 Å)", "Ga2": "4 Co at 2.46 Å, 4 Pt at 2.67 Å and 5 Ga (1 at 2.76 and 4 at 2.92 Å)", "Ga3": "8 Co (4 at 2.48 and 4 at 2.50 Å) and 6 Ga (1 at 2.76, 1 at 2.77 and 4 at 2.92 Å)"}, "lowest_mixture_of_other_formulas": [{"formula": "CoGa", "space_group": "Pm-3m", "share_of_atoms": 0.6, "formation_energy_eV_per_atom": -0.189, "structure_is_from": "the Materials Project"}, {"formula": "PtGa2", "space_group": "Fm-3m", "share_of_atoms": 0.3, "formation_energy_eV_per_atom": -0.63, "structure_is_from": "the Materials Project"}, {"formula": "Co", "share_of_atoms": 0.1}], "energy_above_that_mixture_meV_per_atom": 58}, "structure": {"cell": {"a": 2.918, "c": 14.453}, "sites": [["Co", "2g", 0, 0, 0.2104], ["Co", "2g", 0, 0, 0.4039], ["Pt", "1a", 0, 0, 0], ["Ga", "1d", 0.5, 0.5, 0.5], ["Ga", "2h", 0.5, 0.5, 0.1175], ["Ga", "2h", 0.5, 0.5, 0.3083]], "relaxed_in": "r²SCAN", "before_relaxation": {"source": "a calculated one from the Alexandria database", "space_group": "P4/mmm", "cell": {"a": 2.824, "c": 15.827}, "sites": [["Co", "2g", 0, 0, 0.2159], ["Co", "2g", 0, 0, 0.4061], ["Pt", "1a", 0, 0, 0], ["Ga", "1d", 0.5, 0.5, 0.5], ["Ga", "2h", 0.5, 0.5, 0.1198], ["Ga", "2h", 0.5, 0.5, 0.3111]]}}, "run_times": {"relaxation_and_ground_state": ["The learned potential PET-OMat, first guess at the structure, which DFT may not use (10 atoms): 7 s on 4 vCPUs (Intel Xeon).", "r²SCAN single point, 23 runs: from 10 s (10 atoms, 288 k-points, light settings) to 56 s (20 atoms, 144 k-points, spin-polarised, light settings) on 4 vCPUs (AMD EPYC), summing to 11 min.", "r²SCAN single point, 16 runs (spin-polarised): from 9 s (20 atoms, 144 k-points, light settings) to 44 s (20 atoms, 360 k-points) on 16 vCPUs (AMD EPYC), summing to 5.1 min.", "r²SCAN relaxation, with its SCF unconverged (10 atoms, 507 k-points, spin-polarised): 74 s on 16 vCPUs (AMD EPYC).", "r²SCAN relaxation (10 atoms, 507 k-points, spin-polarised, 14 steps): 17 min on 16 vCPUs (AMD EPYC).", "r²SCAN relaxation, 5 runs (spin-polarised): from 14 s (10 atoms, 324 k-points, 4 steps) to 81 s (20 atoms, 160 k-points, 8 steps) on 16 vCPUs, summing to 3.3 min.", "r²SCAN single point (20 atoms, 144 k-points, spin-polarised, light settings): 2.1 min on 4 vCPUs (AMD EPYC).", "r²SCAN single point (20 atoms, 144 k-points, spin-polarised, light settings): 2.0 min on 16 vCPUs (AMD EPYC).", "r²SCAN single point with band energies (20 atoms, 392 k-points, bands at 126 k-points, spin-polarised): 40 s on 16 vCPUs (AMD EPYC).", "r²SCAN single point with density of states (20 atoms, 98 k-points, 784-point k-mesh for the density of states, spin-polarised): 31 s on 16 vCPUs (AMD EPYC).", "r²SCAN+SOC single point with density of states (20 atoms, 98 k-points, 784-point k-mesh for the density of states): 1.8 min on 16 vCPUs (AMD EPYC).", "Together these used 9.4 vCPU-hours."]}}